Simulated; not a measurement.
{"reaction": "Ti(NEtMe)4 → Ti(NHMe)(NEtMe)3 + C2H4", "what": "Loss of an alkene from NEtMe in tetrakis(ethylmethylamido)titanium, in the gas", "ligands": {"NEtMe": "ethylmethylamido", "NHMe": "methylamido"}, "about": "Each species is calculated as one uncharged molecule in vacuum, in its lowest form found, whatever its form in a real solid, liquid or vapour. Molecules are chosen to fill series, and some have never been made.", "series": ["Loss of an alkene from NEtMe in M(NEtMe)4, in the gas", "Loss of an alkene from X in TiX4, in the gas", "Loss of an alkene from NEtMe in Ti(NEtMe)Z3, in the gas"], "method": {"program": "The DFT code, in Gaussian basis sets, with all electrons and scalar relativity (X2C).", "structures": "Shapes, conformers and spins were searched with the learned potential OrbMol-v2. The lowest few of each spin were then relaxed in PBE0-D3(BJ), which also gave the harmonic vibrations. That used x2c-TZVPPall on C and H, and the energies' basis on other atoms.", "energies": "Single points on those structures, each with a search for lower electronic states, in x2c-TZVPPall (quadruple zeta from K on) with added diffuse functions, and with no counterpoise correction. Open shells are unrestricted, and so is a singlet where that lowers it. Each species has the spin that is lowest in ωB97M-V, which is the main method. ωB97M(2) is a double hybrid.", "thermal_terms": "An ideal gas at 1 bar, of rigid rotors with PBE0-D3(BJ)'s unscaled harmonic vibrations. The entropy of modes under about 100 cm⁻¹ is damped by Grimme's formula. Only one conformer counts, so entropies and free energies of floppy molecules are rough. All the methods share these terms, and the spin–orbit shift.", "charges_and_bond_orders": "Intrinsic charges and spin populations come from the DFT code's own form of intrinsic atomic orbitals, and bond orders are Wiberg–Mayer indices in similar orbitals.", "spin_orbit_coupling": "Only degenerate radicals' first-order lowering is counted, from their PBE0 orbitals, or for a free atom from the DFT code's built-in PBE atom."}, "check_against_measurements": "This kind of step is unchecked, as the check had no such case. On 16 measured enthalpies of reductive elimination (of H2, CH4, SiH4 or a halogen, mostly from groups 13 and 14), ωB97M-V is off by a mean of 11 kJ/mol (3.7%), and passes the marks that were set beforehand.", "check_of_the_search": "Of 139 random reactions that were searched again, with 2.5 times the effort and other random starts, 0 of 263 species and 2 of 32 saddles came out over 4 kJ/mol lower. The largest fall in a barrier was 41 kJ/mol (13%). The reaction enthalpies moved by a mean of 0.1 kJ/mol (0.04%). That leaves out 1 whose repeat hadn't ended.", "products_less_reactants": {"enthalpy_at_298_K_kJ_per_mol": {"ωB97M-V": 80.5, "PBE0-D3(BJ)": 95.8, "r²SCAN-D4": 85.1, "ωB97M(2)": 84.1}, "agreement": "The 4 values agree on its sign. They span 15 kJ/mol, or 19% of ωB97M-V's.", "its_parts_kJ_per_mol": {"ωB97M-V electronic energy": 91.4, "spin–orbit shift": 0.0, "PBE0-D3(BJ) zero-point energy": -13.9, "heating to 298 K": 3.0}, "PBE0-D3(BJ)_entropy_at_298_K_J_per_mol_K": 167, "ωB97M-V_Gibbs_energy_at_1_bar_kJ_per_mol": {"298 K": 31, "500 K": -4, "700 K": -40}, "D3(BJ)_dispersion's_part_of_PBE0's_value_kJ_per_mol": 15.4}, "barrier": {"path": "One step, in the reactant's spin, in which a hydrogen moves from the alkyl group's second carbon to the ligand's donor atom, whose bond to that group breaks. No other mechanism was searched, and one may be faster.", "search": "It's the lowest found in 48 tries with the learned potential OrbMol-v2, refined in PBE0-D3(BJ). Only the potential's own saddle, which lies close by, was followed downhill to both sides.", "check_against_measurements": "This kind of step is unchecked, as the check had no such case. A check on 9 measured activation energies (of β-hydride elimination from alkyls of B, Al and Ga, and of the decay of SiH4, Si2H6 and GeH4) missed its marks, as only 5 gave a saddle in PBE0. With ωB97M-V added for such saddles, 9 of the same cases give one, and ωB97M-V is off by a mean of 10 kJ/mol (6.3%), and most on Si2H6, whose saddle lies under its products. Its changes between like molecules are 83% off, and too few are clear for a verdict.", "from_the_separate_reactants_to_the_saddle_without_tunnelling": {"enthalpy_at_298_K_kJ_per_mol": {"ωB97M-V": 269.9, "PBE0-D3(BJ)": 263.2, "r²SCAN-D4": 255.2, "ωB97M(2)": 268.5}, "agreement": "The 4 values agree on its sign. They span 15 kJ/mol, or 5% of ωB97M-V's.", "its_parts_kJ_per_mol": {"ωB97M-V electronic energy": 284.2, "spin–orbit shift": 0.0, "PBE0-D3(BJ) zero-point energy": -12.6, "heating to 298 K": -1.7}, "PBE0-D3(BJ)_entropy_at_298_K_J_per_mol_K": -14, "ωB97M-V_Gibbs_energy_at_1_bar_kJ_per_mol": {"298 K": 274, "500 K": 276, "700 K": 277}, "D3(BJ)_dispersion's_part_of_PBE0's_value_kJ_per_mol": -3.8}, "saddle_in_PBE0-D3(BJ)": {"imaginary_wavenumber_cm⁻¹": 1033, "breaking": [{"bond": "C–H", "length_Å": 1.703, "order": 0.31}, {"bond": "N–C", "length_Å": 1.529, "order": 0.9}], "forming": [{"bond": "N–H", "length_Å": 1.158, "order": 0.56}], "moving_hydrogen's_intrinsic_charge_e": 0.26, "centre's_intrinsic_charge_e": 1.31, "atoms_Å": "Ti 0.000 0.000 0.000; C 3.340 1.852 -1.428; C 1.934 2.169 -1.011; N 1.709 1.115 0.074; C 2.164 1.622 1.369; H 2.672 0.675 -0.395; H 4.093 2.527 -1.020; H 3.482 1.747 -2.503; H 1.212 1.984 -1.811; H 1.716 3.153 -0.581; H 3.182 2.012 1.263; H 1.513 2.421 1.730; H 2.182 0.822 2.109; C 1.653 -3.272 1.598; C 0.279 -2.766 1.182; N 0.114 -1.336 1.319; C 0.037 -0.874 2.685; H 2.435 -2.789 1.009; H 1.724 -4.350 1.442; H 1.856 -3.077 2.652; H -0.494 -3.277 1.774; H 0.095 -3.033 0.140; H -0.789 -1.359 3.223; H 0.958 -1.062 3.249; H -0.144 0.205 2.720; C -1.612 3.522 -0.004; C -1.718 2.149 -0.648; N -1.546 1.040 0.271; C -2.618 0.887 1.220; H -2.388 3.676 0.747; H -1.720 4.305 -0.758; H -0.639 3.642 0.475; H -2.689 2.052 -1.157; H -0.960 2.073 -1.436; H -2.487 -0.031 1.794; H -3.587 0.823 0.707; H -2.678 1.721 1.930; C 1.916 -1.106 -3.232; C 1.121 -1.579 -2.028; N -0.042 -0.772 -1.707; C -1.064 -0.751 -2.720; H 1.311 -1.113 -4.141; H 2.768 -1.768 -3.396; H 2.303 -0.102 -3.062; H 0.807 -2.624 -2.176; H 1.792 -1.586 -1.157; H -1.362 -1.771 -2.998; H -0.736 -0.243 -3.635; H -1.949 -0.234 -2.348"}}, "rates": {"method": "Transition-state theory for this one path, with no tunnelling or recrossing. It's capped where the step or its reverse would outrun the collisions of hard spheres 5 Å across. It's the forward rate alone, in the high-pressure limit, so a small molecule at a reactor's pressure can be far slower, and a surface far faster. The rates aren't checked against measurements, and an error of 10 kJ/mol changes one 8-fold at 300 °C. The methods share their entropies, whose error can be tenfold too, and isn't in the spread.", "200 °C": {"log10_of_the_rate_per_s": {"ωB97M-V": -17.4, "PBE0-D3(BJ)": -16.7, "r²SCAN-D4": -15.8, "ωB97M(2)": -17.3}, "spread_across_methods_in_powers_of_ten": 1.6, "in_ωB97M-V": {"set_by": "the saddle", "ΔH_kJ_per_mol": 270, "log10_of_the_prefactor_of_exp(−ΔH/RT)_per_s": 12.4}}, "300 °C": {"log10_of_the_rate_per_s": {"ωB97M-V": -12.1, "PBE0-D3(BJ)": -11.5, "r²SCAN-D4": -10.7, "ωB97M(2)": -11.9}, "spread_across_methods_in_powers_of_ten": 1.3, "in_ωB97M-V": {"set_by": "the saddle", "ΔH_kJ_per_mol": 270, "log10_of_the_prefactor_of_exp(−ΔH/RT)_per_s": 12.5}}, "400 °C": {"log10_of_the_rate_per_s": {"ωB97M-V": -8.3, "PBE0-D3(BJ)": -7.8, "r²SCAN-D4": -7.2, "ωB97M(2)": -8.2}, "spread_across_methods_in_powers_of_ten": 1.1, "in_ωB97M-V": {"set_by": "the saddle", "ΔH_kJ_per_mol": 270, "log10_of_the_prefactor_of_exp(−ΔH/RT)_per_s": 12.6}}}, "species": [{"species": "Ti(NEtMe)4", "name": "tetrakis(ethylmethylamido)titanium", "formula": "C12H32N4Ti", "spin": "singlet", "starts_relaxed": {"by the learned potential": 48, "by DFT, until clearly higher": 2}, "in_PBE0-D3(BJ)": {"bonds_to_the_centre": [{"ligand": "NEtMe", "count": 4, "distances_Å": {"Ti–N": 1.903}, "bond_order": 0.96, "relaxed_force_constant_N_per_m": 300, "ligand's_intrinsic_charge_e": -0.33}], "angles_degrees": {"N–Ti–N": [109, 110]}, "centre's_charge_e": {"intrinsic": 1.32, "Bader": 2.12}, "dipole_moment_D": 0.1, "highest_filled_level_eV": -5.7, "orbital_gap_eV": 5.26, "zero_point_energy_kJ_per_mol": 1155.6, "entropy_at_298_K_J_per_mol_K": 714, "strongest_harmonic_infrared_bands_[cm⁻¹,km/mol]": [[910, 160], [1018, 405], [2959, 164], [2969, 560], [3120, 181]], "atoms_Å": "Ti 0.000 0.000 0.000; C 3.824 1.124 -0.043; C 2.542 1.394 -0.819; N 1.346 1.345 -0.012; C 1.185 2.476 0.869; H 3.786 0.136 0.421; H 3.981 1.861 0.747; H 4.691 1.159 -0.706; H 2.448 0.657 -1.621; H 2.617 2.377 -1.309; H 1.965 2.529 1.641; H 1.209 3.425 0.314; H 0.224 2.422 1.387; C 0.140 -3.539 1.696; C -0.631 -2.227 1.670; N 0.192 -1.040 1.581; C 1.014 -0.799 2.735; H 0.758 -3.638 0.803; H -0.550 -4.386 1.731; H 0.790 -3.607 2.569; H -1.272 -2.167 2.564; H -1.315 -2.242 0.812; H 0.414 -0.781 3.658; H 1.794 -1.560 2.870; H 1.516 0.165 2.644; C -4.020 -0.152 0.178; C -2.849 0.539 0.865; N -1.727 0.800 -0.004; C -1.958 1.853 -0.962; H -4.423 0.451 -0.638; H -4.830 -0.333 0.887; H -3.706 -1.112 -0.237; H -3.200 1.484 1.309; H -2.505 -0.082 1.696; H -1.040 2.071 -1.518; H -2.271 2.785 -0.469; H -2.729 1.597 -1.701; C -1.557 -2.440 -2.688; C -0.692 -1.188 -2.681; N 0.198 -1.095 -1.547; C 1.332 -1.982 -1.619; H -0.953 -3.349 -2.703; H -2.205 -2.459 -3.567; H -2.189 -2.468 -1.798; H -0.107 -1.145 -3.613; H -1.345 -0.311 -2.686; H 1.948 -1.775 -2.507; H 1.047 -3.042 -1.659; H 1.973 -1.857 -0.742"}}, {"species": "Ti(NHMe)(NEtMe)3", "name": "tris(ethylmethylamido)(methylamido)titanium", "formula": "C10H28N4Ti", "spin": "singlet", "starts_relaxed": {"by the learned potential": 76, "by DFT, until clearly higher": 2}, "in_PBE0-D3(BJ)": {"bonds_to_the_centre": [{"ligand": "NHMe", "count": 1, "distances_Å": {"Ti–N": 1.916}, "bond_order": 0.94, "relaxed_force_constant_N_per_m": 287, "ligand's_intrinsic_charge_e": -0.38}, {"ligand": "NEtMe", "count": 2, "distances_Å": {"Ti–N": 1.892}, "bond_order": 0.98, "relaxed_force_constant_N_per_m": 305, "ligand's_intrinsic_charge_e": -0.3}, {"ligand": "NEtMe", "count": 1, "distances_Å": {"Ti–N": 1.903}, "bond_order": 0.96, "relaxed_force_constant_N_per_m": 299, "ligand's_intrinsic_charge_e": -0.33}], "angles_degrees": {"N–Ti–N": [105, 108, 111, 112, 113]}, "centre's_charge_e": {"intrinsic": 1.32, "Bader": 2.12}, "dipole_moment_D": 0.52, "highest_filled_level_eV": -5.76, "orbital_gap_eV": 5.4, "zero_point_energy_kJ_per_mol": 1007.5, "entropy_at_298_K_J_per_mol_K": 662, "strongest_harmonic_infrared_bands_[cm⁻¹,km/mol]": [[622, 107], [1024, 214], [1288, 126], [2969, 468], [3044, 131]], "atoms_Å": "Ti 0.000 0.000 0.000; C 1.706 -2.400 -0.654; N 0.560 -1.571 -0.942; H 1.432 -3.387 -0.258; H 2.335 -1.916 0.098; H 2.338 -2.563 -1.536; H 0.024 -1.935 -1.719; C -0.373 3.250 -1.224; C -1.504 2.291 -1.518; N -1.284 0.970 -0.995; C -2.374 0.067 -1.285; H -0.205 3.340 -0.149; H -0.607 4.240 -1.621; H 0.557 2.910 -1.679; H -2.443 2.694 -1.105; H -1.661 2.235 -2.607; H -3.327 0.433 -0.878; H -2.197 -0.919 -0.834; H -2.506 -0.089 -2.365; C 2.949 1.047 2.459; C 1.848 1.701 1.635; N 1.552 1.018 0.396; C 2.577 1.164 -0.609; H 2.667 0.027 2.728; H 3.894 1.007 1.915; H 3.122 1.607 3.381; H 0.935 1.740 2.233; H 2.129 2.744 1.418; H 3.536 0.724 -0.305; H 2.763 2.224 -0.839; H 2.276 0.671 -1.536; C -0.958 -2.825 2.365; C -0.180 -1.520 2.441; N -0.767 -0.433 1.687; C -1.945 0.131 2.289; H -0.462 -3.607 2.946; H -1.025 -3.156 1.326; H -1.971 -2.714 2.754; H 0.835 -1.697 2.070; H -0.065 -1.216 3.493; H -2.316 0.961 1.686; H -2.763 -0.594 2.393; H -1.729 0.519 3.296"}}, {"species": "C2H4", "name": "ethylene", "formula": "C2H4", "smiles": "C=C", "spin": "singlet"}], "run_times": ["search over shapes, conformers and spins, with the learned potential OrbMol-v2, 3 runs (6 to 49 atoms): 14 to 837 s each on 4 vCPUs (AMD EPYC).", "PBE0-D3(BJ) relaxations and vibrations, in the DFT code (49 atoms): 437 s on 32 vCPUs (AMD EPYC).", "single points in four functionals, with PBE0's charges and bond orders, in the DFT code, 2 runs (49 atoms): 184 to 201 s each on 32 vCPUs (AMD EPYC).", "PBE0-D3(BJ) relaxations and vibrations, in the DFT code (43 atoms): 564 s on 16 vCPUs (AMD EPYC).", "single points in four functionals, with PBE0's charges and bond orders, in the DFT code (43 atoms): 220 s on 16 vCPUs (AMD EPYC).", "PBE0-D3(BJ) relaxations and vibrations, in the DFT code (6 atoms): 10 s on 4 vCPUs (AMD EPYC).", "single points in four functionals, with PBE0's charges and bond orders, in the DFT code (6 atoms): 17 s on 4 vCPUs (AMD EPYC).", "search for the saddle point, with the learned potential OrbMol-v2 (49 atoms): 3,283 s on 4 vCPUs (AMD EPYC).", "PBE0-D3(BJ) saddle search and vibrations, in the DFT code (49 atoms): 248 s on 32 vCPUs (AMD EPYC)."]}